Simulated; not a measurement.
{"formula": "BaTe", "space_group": "Fm-3m", "property": "band gap", "method": {"name": "HSE06, without phonons or spin–orbit coupling, but for the values that name the coupling", "program": "dft", "known_error": "In our tests on 150 semiconductors to which it gave 1 to 4 eV, HSE06 missed the measured gap by 0.3 eV on average, and was up to about 1 eV too narrow in ionic ones."}, "notes": ["The change that spin–orbit coupling makes to the gap is from HSE06 made self-consistent with it.", "In our tests on 16 gaps under 4 eV, HSE06 with the coupling was 0.2 eV narrower than measured on average, and it can be 1 eV narrower in an ionic crystal."], "values": {"band_gap_eV": 2.3, "gap_type": "indirect", "valence_top_at": "Γ", "conduction_bottom_at": "X", "least_direct_gap_eV": 2.71, "least_direct_gap_at": "X", "band_gap_with_spin_orbit_eV": 2.01, "least_direct_gap_with_spin_orbit_eV": 2.41}, "structure": {"cell": {"a": 7.016}, "sites": [["Ba", "4a", 0, 0, 0], ["Te", "4b", 0.5, 0.5, 0.5]], "relaxed_in": "r²SCAN+rVV10", "starting_structure": "a measured one from the Crystallography Open Database"}, "ground_state": {"method": "r²SCAN+rVV10", "program": "dft", "energy_above_hull_meV_per_atom": 0, "band_gap_eV": 1.91, "band_gap_with_spin_orbit_eV": 1.65, "magnetic_order": "none"}, "run_times": {"this_property": ["HSE06 single point with band energies (2 atoms, 5×5×5 k-mesh, bands at 1 k-point): 12 s on 16 vCPUs (Intel Xeon).", "HSE06 single point (2 atoms, 4×4×4 k-mesh): 3 s on 16 vCPUs (AMD EPYC).", "HSE06+SOC single point (2 atoms, 4×4×4 k-mesh): 11 s on 16 vCPUs (AMD EPYC).", "Together these used 6.9 vCPU-minutes."]}}